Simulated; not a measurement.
{"formula": "PuSn2I6", "space_group": "C2/m", "property": "relaxed structure and formation energy", "method": {"name": "r²SCAN+rVV10", "program": "dft", "known_error": "On compounds of Pa to Cm in our tests, with or without rVV10, it missed over 50 measured formation enthalpies by 0.07 to 0.08 eV per atom and 147 volumes by 2.2% on average."}, "notes": ["The hull is built from a list of measured and predicted phases of these elements, in the same method. Most of those were relaxed by a learned potential and then loosely by DFT, which in a few left the potential's cell as it was.", "In our tests the cohesive energies of Th to Cm missed by up to 1 eV per atom.", "The density takes Pu's mass number as 244.", "A label such as I1 counts that element's sites, in the structure's order.", "Our list of phases has no other structure of this formula, so none was compared.", "A partly filled 5f shell has several states in r²SCAN, and a calculation can end in one that is up to 0.1 eV per atom above the lowest, with another gap and another ranking of the magnetic orders. In our tests, r²SCAN's volumes for metals with moments on plutonium ran from 6% too small to 10% too large.", "The moments on plutonium are the spins alone, without the orbital moment, which opposes the spin and is usually as large or larger. The real moments on plutonium, and their order, may be quite different, and in many such metals they vanish. With five 5f electrons plutonium's real moment is about 1 μB at most, and with six it is zero, so a larger spin here doesn't mean a larger real moment.", "Plutonium has no stable isotope, so this crystal is radioactive.", "Without a U, r²SCAN+rVV10 can turn an insulating oxide or halide with moments into a metal.", "r²SCAN+rVV10 can give a metal moments that are too large, or that the real one lacks, and can choose the wrong order."], "caution": "Some of these results are doubtful; see the notes after them.", "values": {"formation_energy_eV_per_atom": -0.801, "energy_above_hull_meV_per_atom": 89, "cohesive_energy_eV_per_atom": 2.95, "band_gap_eV": 0.0, "states_at_fermi_level_per_eV_per_atom": 0.14, "unenhanced_sommerfeld_coefficient_mJ_per_K2_per_mol_of_atoms": 0.32, "density_g_per_cm3": 5.55, "volume_Å3_per_atom": 41.35, "magnetic_order": "ferromagnetic", "kind_of_order_is_decided_in_this_method": false, "net_moment_μB_per_formula_unit": 5.99, "formation_energy_with_spin_orbit_eV_per_atom": -0.749, "band_gap_with_spin_orbit_eV": 0.0, "states_at_fermi_level_with_spin_orbit_per_eV_per_atom": null, "dimensions_of_bonding": 2, "is_polar": false, "nearest_neighbours_Å": {"Sn–I": 3.18, "Pu–I": 3.2}, "neighbours": {"Pu": "6 I (4 at 3.20 and 2 at 3.21 Å) [PuI₆ octahedron]", "Sn": "6 I (1 at 3.18, 4 at 3.19 and 1 at 3.20 Å) [SnI₆ octahedron]", "I1": "2 Sn at 3.19 Å and 1 Pu at 3.21 Å", "I2": "3 Sn (1 at 3.18 and 2 at 3.19 Å)", "I3": "1 Sn at 3.20 Å and 2 Pu at 3.20 Å"}, "lowest_mixture_of_other_formulas": [{"formula": "SnI2", "space_group": "P3m1", "share_of_atoms": 0.5, "formation_energy_eV_per_atom": -0.523, "structure_is_by_analogy": true}, {"formula": "PuI3", "space_group": "Cmcm", "share_of_atoms": 0.444, "formation_energy_eV_per_atom": -1.414, "structure_is_from": "the Materials Project"}, {"formula": "Sn", "share_of_atoms": 0.056}], "energy_above_that_mixture_meV_per_atom": 89}, "structure": {"cell": {"a": 16.016, "b": 4.523, "c": 10.496, "beta": 101.78}, "sites": [["Pu", "2a", 0, 0, 0], ["Sn", "4i", 0.3321, 0, 0.6651], ["I", "4i", 0.0249, 0, 0.311], ["I", "4i", 0.3106, 0, 0.3572], ["I", "4i", 0.3564, 0, 0.9751]], "relaxed_in": "r²SCAN+rVV10", "before_relaxation": {"source": "a calculated one from the Alexandria database", "space_group": "C2/m", "cell": {"a": 16.859, "b": 4.571, "c": 10.951, "beta": 105.04}, "sites": [["Pu", "2a", 0, 0, 0], ["Sn", "4i", 0.3336, 0, 0.6675], ["I", "4i", 0.0274, 0, 0.3007], ["I", "4i", 0.3051, 0, 0.3665], ["I", "4i", 0.3641, 0, 0.9741]]}}, "notes_on_the_results": {"notes": ["DFT reaches this structure both by itself and after a learned potential has taken the relaxation's first steps. No distortion of lower symmetry was looked for, except any that an order of spins or orbitals brings, so the crystal may be unstable against one.", "The values with spin–orbit coupling rest on a further run, with no atom moved and the spins started along c. All the others leave it out. With Pa to Cm we haven't tested the coupling's effect on the formation energy against measurement, and it can differ much between functionals and between programs. The states vary steeply with energy near the Fermi level, so their average can be far from the density at that level itself.", "The states at the Fermi level are averaged over about 0.1 eV. Its bands overlap so little that this average may be what gives it most of them, so they and the Sommerfeld coefficient are only rough.", "Through its 6 I, Pu shares edges with 2 Pu and 4 Sn. Through its 6 I, Sn shares edges with 2 Pu and 4 Sn.", "The strongest bonds, judged by their lengths, form layers, and the shortest contact between those is I–I at 4.20 Å.", "The formation energy is relative to distorted δ-Pu (not its usual form, antiferromagnetic in r²SCAN+rVV10, unlike the real metal), grey Sn and solid I₂.", "The magnetic order is undecided, since the lowest states are too close to rank with confidence.", "Any gap is under 0.05 eV, as the valence and conduction bands touch or nearly do. DFT can miss strong correlation in the 5f bands of plutonium, so the real states at the Fermi level may be quite different.", "With spin–orbit coupling it has no gap, as the valence and conduction bands, of both spins together, overlap by at least 0.10 eV. Without it there is none, as they overlap by at least 0.02 eV. The two overlaps come from different k-points, so a change in them needn't all be the coupling's."]}, "run_times": {"relaxation_and_ground_state": ["The learned potential PET-OMat, first guess at the structure, which DFT may not use (9 atoms): 10 s on 4 vCPUs (AMD EPYC).", "r²SCAN+rVV10 single point, 2 runs (9 atoms, 25 k-points, spin-polarised): 3.0 to 7.8 min each on 4 vCPUs (Intel Xeon).", "r²SCAN+rVV10 single point, 12 runs (spin-polarised, light settings): from 22 s (9 atoms, 80 k-points) to 8.2 min (18 atoms, 40 k-points) on 16 vCPUs, summing to 19 min.", "r²SCAN+rVV10 single point, 2 runs (36 atoms, spin-polarised, light settings): 7.6 min (20 k-points) and 13 min (36 k-points) on 32 vCPUs (Intel Xeon).", "r²SCAN+rVV10 relaxation, with its SCF unconverged, 6 runs (spin-polarised): from 1.7 min (9 atoms, 120 k-points) to 29 min (36 atoms, 90 k-points) on 16 vCPUs, summing to 60 min.", "r²SCAN+rVV10 relaxation, 4 runs (9 atoms, spin-polarised): from 93 s (48 k-points, 2 steps) to 18 min (120 k-points, 11 steps) on 16 vCPUs, summing to 33 min.", "r²SCAN+rVV10 relaxation, 4 runs (spin-polarised, 2 steps): from 5.3 min (9 atoms, 360 k-points) to 81 min (36 atoms, 90 k-points) on 32 vCPUs, summing to 1.8 h.", "r²SCAN+rVV10 single point, with its SCF unconverged (36 atoms, 36 k-points, spin-polarised, light settings): 16 min on 16 vCPUs (Intel Xeon).", "r²SCAN+rVV10 single point with band energies, 5 runs (9 atoms, 360 k-points, spin-polarised): from 7.0 min (bands at 10 k-points) to 22 min (bands at 185 k-points) on 16 vCPUs, summing to 78 min.", "r²SCAN+rVV10 single point with density of states (9 atoms, 60 k-points, 480-point k-mesh for the density of states, spin-polarised): 4.9 min on 16 vCPUs (Intel Xeon).", "r²SCAN+rVV10+SOC single point with density of states (9 atoms, 60 k-points, 480-point k-mesh for the density of states): 7.1 min on 16 vCPUs (AMD EPYC).", "r²SCAN+rVV10+SOC single point with band energies (9 atoms, 60 k-points, bands at 15 k-points): 4.4 min on 16 vCPUs (AMD EPYC).", "Together these used 127 vCPU-hours."]}}